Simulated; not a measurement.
{"formula": "H3PO4", "space_group": "P2_1/c", "property": "relaxed structure and ground state", "method": {"name": "SCAN", "program": "VASP 6.6.1", "in_general": "The crystal is relaxed with density functional theory in VASP, a plane-wave PAW code, using SCAN, a meta-GGA functional, with spin. DFT starts from a learned potential's guess (PET-MAD or PET-OMat) where that lies near the starting structure, and from the starting structure too where the guess goes far. A few collinear magnetic orders are tried wherever a moment survives, and the relaxation keeps the starting symmetry unless such an order lowers it. All this is at 0 K, for perfectly ordered crystals, without zero-point energy, spin–orbit coupling, a Hubbard U or long-range dispersion forces. VASP gives the energies, forces and stresses, and our own optimiser moves the atoms and the cell, with the stress corrected for the finite cutoff."}, "values": {"volume_Å3_per_atom": 9.85, "density_g_per_cm3": 2.07, "formation_energy_eV_per_atom": -1.638, "band_gap_eV": 6.64, "least_direct_gap_eV": 6.64, "magnetic_order": "none"}, "structure": {"cell": {"a": 5.752, "b": 4.761, "c": 11.565, "beta": 95.59}, "sites": [["H", "4e", 0.0177, 0.1365, 0.3224], ["H", "4e", 0.2212, 0.0682, 0.95], ["H", "4e", 0.368, 0.0074, 0.67], ["P", "4e", 0.2901, 0.6857, 0.8597], ["O", "4e", 0.173, 0.1061, 0.3715], ["O", "4e", 0.2182, 0.6823, 0.2438], ["O", "4e", 0.2213, 0.6352, 0.4635], ["O", "4e", 0.4437, 0.1404, 0.617]], "relaxed_in": "SCAN", "starting_structure": "a calculated one from the Materials Project", "before_relaxation": {"space_group": "P2_1/c", "cell": {"a": 5.748, "b": 4.732, "c": 11.495, "beta": 95.8}, "sites": [["H", "4e", 0.0158, 0.1349, 0.3232], ["H", "4e", 0.2243, 0.0757, 0.9522], ["H", "4e", 0.3652, 0.0075, 0.6711], ["P", "4e", 0.2914, 0.6886, 0.8609], ["O", "4e", 0.1715, 0.1027, 0.3732], ["O", "4e", 0.2171, 0.6781, 0.2443], ["O", "4e", 0.2274, 0.6299, 0.4655], ["O", "4e", 0.4427, 0.1413, 0.618]]}}, "notes_on_the_results": {"notes": ["Relaxed H₃PO₄: space group P2_1/c, 32 atoms in the primitive cell, 9.85 Å³ per atom, 2.07 g/cm³", "Neighbours: H1 and H3 have 1 O at 1.01 to 1.02 Å, and face 1 O at 1.51 to 1.56 Å (O–H···O 172 to 177°). H2 has 1 O at 0.98 Å, and faces 1 O at 1.80 Å (O–H···O 158°). P has 4 O at 1.50 to 1.56 Å. O1, O3 and O4 have 1 H at 0.98 to 1.02 Å and 1 P at 1.54 to 1.56 Å. O2 has 1 P at 1.50 Å.", "The strongest bonds, judged by their lengths, form separate H₃PO₄ groups, and the shortest contact between those is H–O at 1.51 Å. Between atoms other than H it is O–O at 2.53 Å.", "Formation energy: −1.638 eV per atom, from H₂ molecules, black P (space group Cmce; measured enthalpies usually start from red P or else from white P, which lies higher) and O₂ molecules.", "Magnetism: no moments survive from a start with parallel spins.", "Band gap (SCAN): 6.64 eV, direct, at Γ."]}, "run_times": {"this_calculation": ["The learned potential PET-MAD, first guess at the structure, which DFT may not use (32 atoms): 15 s on 4 vCPUs (Intel Xeon).", "VASP, SCAN single point (32 atoms, 18 k-points, spin-polarised, light settings): 8.2 min on 4 vCPUs (AMD EPYC).", "The learned potential PET-OMat, finite-difference Hessian to precondition DFT's relaxation, 2 runs (32 atoms): 11 to 12 s each on 4 vCPUs (Intel Xeon).", "VASP, SCAN relaxation, 2 runs (32 atoms, 10 steps): 11 min (18 k-points) and 34 min (64 k-points) on 16 vCPUs (AMD EPYC).", "VASP, SCAN single point with band energies (32 atoms, 32 k-points, bands at 93 k-points): 7.6 min on 16 vCPUs (Intel Xeon).", "Together these used 15 vCPU-hours."]}}